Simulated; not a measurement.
{"formula": "SrAg2TiS4", "space_group": "I222", "property": "lattice thermal conductivity", "of": {"temperature_K": 300}, "method": {"name": "the phonons' Boltzmann equation with three-phonon, four-phonon and isotope scattering, and wave-like tunnelling between branches, on forces from r²SCAN", "program": "The DFT code, phono3py 4.13 and FourPhonon 1.3, with our own scripts for the force constants", "known_error": "In our tests near 300 K, some in PBEsol, crystals that were too anharmonic for this method or had imaginary modes came out at 0.3 to 4 times the measured value."}, "notes": ["The crystal is taken as perfectly ordered, and any mixing of its elements on one kind of site, as in a solid solution, would usually lower the conductivity, and greatly if their masses differ widely.", "Wavevectors q are in the reciprocal axes of the conventional cell.", "The remaining notes are on the crystal's structure and ground state.", "r²SCAN puts Cu's and Ag's filled d levels too high, so such a compound's gap is typically 0.6 to 1.1 eV too narrow, and can close."], "caution": "Some of these results are doubtful; see the notes after them.", "values": {"conductivity_W_per_m_K": null}, "structure": {"cell": {"a": 6.631, "b": 7.078, "c": 7.799}, "sites": [["Ag", "4i", 0, 0, 0.3118], ["Sr", "2b", 0.5, 0, 0], ["Ti", "2d", 0, 0.5, 0], ["S", "8k", 0.1899, 0.3065, 0.1687]], "relaxed_in": "r²SCAN", "starting_structure": "a calculated one from the Alexandria database"}, "ground_state": {"method": "r²SCAN", "program": "dft", "energy_above_hull_meV_per_atom": 17, "magnetic_order": "none"}, "notes_on_the_results": {"notes": ["The conductivity isn't settled, since at 300 K the calculated widths of its phonons are on average 10.9% of their frequencies, and we trust this perturbation theory only up to 8%. Without four-phonon scattering, whose calculated rates are unsure once they are so high, the mean width would be 7.1%. The fitted force constants give no imaginary phonon.", "The solution itself came to 0.53 W/(m K), as a mean over directions. That and the figures below may be far off, and count as no values. In our tests, crystals that were too anharmonic mostly came out at 0.4 to 0.9 times their measured conductivities, but CuI at 4 times. The force constants were fitted to the forces in 178 randomly displaced supercells, with Born charges found by perturbation theory with r²SCAN.", "By direction, the solution came to 0.59 W/(m K) along a, 0.53 along b and 0.47 along c.", "The heat capacity is 1.67 MJ/(m³ K). In displacements as large as classical thermal motion's, the cubic forces are 22% of the harmonic ones. The strongest bonds set that figure, which says little of a loosely held atom. Over all the modes, most of which carry little heat, the phonons' widths are on average 10.9% of their frequencies, and would be 7.1% without four-phonon scattering. Four-phonon collisions make 21% of the scattering of those that carry the heat.", "Half of the heat is carried by phonons below 33 cm⁻¹, and nine tenths below 400, in a spectrum that reaches 439 and whose widest gap runs from 283 to 360. Half is carried by free paths of over 2.7 nm, in modes that hold 1.4% of the heat capacity. Half is carried by phonons that are faster than 1.5 km/s, and half by those that live longer than 2.2 ps. These medians follow whichever modes still carry the heat, so more scattering can raise them.", "By frequency, in steps of 50 cm⁻¹ from zero, the shares of the heat are 60, 12, 5, 3, 7, 2, 0, 1 and 10%. By branch, counted from the lowest at each wavevector, the first 6 carry 18, 22, 19, 3, 3 and 1%, and the other 18 together 34%.", "These are the 8 modes with the largest shares of the heat on this mesh of 1,458 wavevectors, each with its number of equivalent wavevectors, its frequency, speed and lifetime, and their joint share: branch 3 at q = (1/9, 0, 0), ×2, 24 cm⁻¹, 4.1 km/s, 9.2 ps, 3.1%; branch 2 at q = (0, 0, 1/9), ×2, 8 cm⁻¹, 1.7 km/s, 59 ps, 2.6%; branch 3 at q = (1/9, 0, 1/9), ×4, 28 cm⁻¹, 3.5 km/s, 5.8 ps, 2.2%; branch 3 at q = (0, 1/9, 0), ×2, 19 cm⁻¹, 3.6 km/s, 8.3 ps, 1.9%; branch 3 at q = (0, 0, 1/9), ×2, 17 cm⁻¹, 3.3 km/s, 12 ps, 1.9%; branch 1 at q = (1/9, 1/9, 0), ×4, 12 cm⁻¹, 1.7 km/s, 21 ps, 1.9%; branch 1 at q = (0, 1/9, 0), ×2, 9 cm⁻¹, 1.7 km/s, 38 ps, 1.9%; branch 3 at q = (0, 1/9, 1/9), ×4, 25 cm⁻¹, 3.1 km/s, 5.8 ps, 1.7%. The modes nearest Γ also stand for the longer waves that the mesh misses, so their shares, and those of the lowest frequencies, depend on the mesh. The four-phonon rates are sampled at random, so the lifetime and share of a mode that is scattered mostly that way can be far off.", "It would be 19% higher without four-phonon scattering, 1% higher with one isotope of each element, and the same by relaxation times. Tunnelling between modes gives 39% of it, or 0.21 W/(m K), which is left out of the shares of the heat above. Our own correction for the longest sound waves, which phono3py's mesh samples poorly, gives 7% of the conductivity. In grains of 100 nm, whose walls scatter every phonon, it is 0.49 W/(m K), or 92% as much. That includes 0.21 W/(m K) of tunnelling, which was calculated again with the walls' scattering added to the modes' widths. Of the heat in those grains, tunnelling aside, half is carried below 39 cm⁻¹ and nine tenths below 404, and the lowest three branches carry 55%. With tunnelling, the conductivity within such a grain is 0.55 W/(m K) along a, 0.49 along b and 0.43 along c. Tunnelling isn't calculated again for the mean values without four-phonon scattering and with one isotope of each element, but is held at 0.21 W/(m K).", "By the fitted force constants, the lowest optical mode at Γ is 47 cm⁻¹, moving the atoms mostly along c, with 55% of its kinetic energy on Ag, 20% on S and 19% on Sr; and the lowest mode of the waves that double the cell, at the zone-boundary point q = (0, 0, 1), is 24 cm⁻¹, with 87% of its kinetic energy on Ag and 11% on S. Under 40 cm⁻¹ the fit can be off by tens of cm⁻¹, and can hide a weak instability. A mode can be low because its atoms are heavy, so these shares needn't show which atom is held most loosely.", "At 300 K its phonons are strongly damped. Heat then also shifts their frequencies, which is left out, and can change the value by a third or more.", "A separate calculation of its harmonic spectrum, by frozen waves, found no imaginary mode at its own wavevectors."]}, "run_times": {"this_property": ["Drawing of randomly displaced supercells: 1 s on 4 vCPUs (AMD EPYC).", "r²SCAN single point, 182 runs: from 10 s (24 atoms, 32 k-points) to 54 s (40 atoms, 72 k-points) on 16 vCPUs, summing to 61 min.", "r²SCAN DFPT permittivity and Born charges with their ground state (8 atoms, 6×6×6 k-mesh, further k-points of its own for the field's response): 97 s on 16 vCPUs (AMD EPYC).", "phono3py and FourPhonon, phonon Boltzmann transport with three-phonon scattering and randomly sampled four-phonon processes, after a fit of force constants to given forces (8 atoms, 1,458 three-phonon q-points): 4.0 min on 16 vCPUs (AMD EPYC).", "Together these used 18 vCPU-hours."]}}